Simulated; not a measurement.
{"formula": "Ca6Ga2NF", "space_group": "Fm-3m", "property": "magnetic moments under pressure", "method": {"name": "r²SCAN, from cells of slightly less and more volume with the shape and atoms relaxed, at 0 K", "program": "dft", "known_error": "In our tests of r²SCAN on three strongly magnetic metals, the net moment's fall with pressure was within 12% of the measured one in two of them, but three times too small in YFe₂, and in 29 crystals whose d ln m/d ln V was 1 or more, another meta-GGA found no magnetic order in half, and typically differed by a factor of two in the rest."}, "notes": ["The remaining notes are on the crystal's structure and ground state.", "r²SCAN can give a metal moments that are too large, or that the real one lacks, and can choose the wrong order."], "caution": "The crystal's structure or ground state is in some doubt; see the notes after the results.", "values": {"log_moment_slope_with_log_volume": -0.16, "hydrostatic_bulk_modulus_GPa": 46.3}, "structure": {"cell": {"a": 9.7}, "sites": [["Ca", "24e", 0.2415, 0, 0], ["Ga", "8c", 0.25, 0.25, 0.25], ["N", "4a", 0, 0, 0], ["F", "4b", 0.5, 0.5, 0.5]], "relaxed_in": "r²SCAN", "starting_structure": "a calculated one from the Alexandria database"}, "ground_state": {"method": "r²SCAN", "program": "dft", "energy_above_hull_meV_per_atom": 10, "magnetic_order": "ferromagnetic", "kind_of_order_is_decided_in_this_method": false}, "notes_on_the_results": {"notes": ["With 2% less and more volume (steps of 0.02 in ln V), and the shape and atoms relaxed, in the same magnetic order, the pressure changes by +0.97 and −0.89 GPa, which is a bulk modulus of 46.3 GPa.", "The integral of the spin density's size, which is 0.07 μB per atom, changes by +0.48% when squeezed and by −0.18% when stretched, so d ln m/d ln V is −0.16. The net moment changes by +0.004 and −0.002 μB per formula unit.", "The remaining notes are on the crystal's structure and ground state.", "The magnetic order is undecided, since a rougher run with opposed spins, which are slight within the atomic spheres, ended near or below parallel spins and wasn't followed up."]}, "run_times": {"this_property": ["r²SCAN relaxation in a fixed cell, 3 runs (10 atoms, 7×7×7 k-mesh, spin-polarised): from 13 s (2 steps) to 16 s (3 steps) on 16 vCPUs (AMD EPYC), summing to 43 s."]}}